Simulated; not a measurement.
{"formula": "CsRb3Cu2As2", "space_group": "Pm", "property": "refractive index and optical absorption", "method": {"name": "r²SCAN+rVV10 by independent particles, moved to HSE06's gap, without excitons, local fields, phonons or spin–orbit coupling", "program": "dft", "known_error": "In our tests on 54 crystals with direct gaps over 1.2 eV, it missed the refractive index measured below the gap by 3% on average, while Abbe numbers were about a quarter too high, and absorption near the edge was often only half the measured."}, "notes": ["The onsets share the error of HSE06's gap. In our tests on 80 compounds of Cu or Ag, HSE06 missed the measured gap by 0.35 eV on average, and was usually too narrow.", "The remaining notes are on the crystal's structure and ground state.", "The gap in r²SCAN+rVV10 is typically 20 to 30% too narrow, by our tests."], "caution": "Some of these results are doubtful; see the notes after them.", "values": {"refractive_index_at_long_wavelengths": 2.48, "electronic_permittivity": 6.14, "refractive_index_at_589_nm": 2.94, "refractive_index_at_589_nm_by_polarisation": {"at 32° from a": 2.55, "at 51° from c": 3.01, "along b": 3.23}, "birefringence_at_long_wavelengths": 0.301, "birefringence_at_589_nm": 0.672, "abbe_number": null, "onset_of_direct_absorption_at_1_per_μm_eV": 1.96, "onset_above_band_gap_eV": 0.32, "onset_of_direct_absorption_at_10_per_μm_eV": 2.48, "direct_absorption_at_589_nm_per_μm": 1.5, "efficiency_of_an_ideal_solar_cell_0.5_μm_thick_by_direct_absorption_percent": 20.2}, "structure": {"cell": {"a": 6.258, "b": 6.115, "c": 6.878, "beta": 108.99}, "sites": [["Cs", "1a", 0, 0, 0], ["Rb", "1a", 0.3494, 0, 0.6774], ["Rb", "1b", 0.0812, 0.5, 0.3454], ["Rb", "1b", 0.7392, 0.5, 0.6708], ["Cu", "2c", 0.5464, 0.2516, 0.177], ["As", "1a", 0.7524, 0, 0.4175], ["As", "1b", 0.3351, 0.5, 0.9368]], "relaxed_in": "r²SCAN+rVV10", "starting_structure": "a calculated one from the Open Quantum Materials Database"}, "ground_state": {"method": "r²SCAN+rVV10", "program": "dft", "energy_above_hull_meV_per_atom": 5, "magnetic_order": "none"}, "notes_on_the_results": {"notes": ["Every transition is moved up by 0.47 eV, which makes the least direct gap 1.63 eV, as in HSE06. That is also its band gap.", "The transition across r²SCAN+rVV10's least direct gap, at Γ, is weak: its Kane energy 2|p|²/m is 0.16 eV, as a mean over polarisations. The first transition at that point whose mean Kane energy is 1 eV or more lies 1.26 eV higher.", "Direct absorption that is under 1 per μm, but can still matter in a thick piece, begins at the least direct gap of 1.63 eV.", "Some polarisation reaches 1 per μm at 1.79 eV, and at 2.23 eV all of them do, a spread of 0.44 eV. The first polarisation lies at 35° from a and the last along b, 90° apart.", "Up to 9 eV, the mean ε₂, smoothed by 0.1 eV, has a peak of 9.1 at 3.7 eV.", "Light of 589 nm lies above the direct gap, so the index there is the real part of a complex one, which we haven't tested and which can change fast with the wavelength. The mean index rises by 0.6217 from 656 to 486 nm, for an Abbe number of 3.1, which doesn't count, since the crystal absorbs at or near those wavelengths.", "Sunlight (AM1.5G) offers 24.5 mA/cm² above the band gap of 1.63 eV, of which a film 500 nm thick on a mirror, with no reflection at its front, absorbs 16.6. With only the radiative loss of a perfect absorber with that gap, a film's efficiency would be 20.2%."]}, "run_times": {"this_property": ["HSE06 single point with band energies (8 atoms, 72 k-points, bands at 4 k-points): 20 s on 16 vCPUs (AMD EPYC).", "r²SCAN+rVV10 single point with independent-particle optics (8 atoms, 72 k-points, 36-point k-mesh for the optics, 96 bands, k·p interpolation between the k-points): 58 s on 4 vCPUs (Intel Xeon).", "r²SCAN+rVV10 single point with independent-particle optics (8 atoms, 72 k-points, 1 k-point for the optics, 14 empty bands): 41 s on 4 vCPUs (Intel Xeon).", "Together these used 12 vCPU-minutes."]}}